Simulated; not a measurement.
{"formula": "MgGa2GeN4", "space_group": "I-42m", "property": "point defect", "of": {"defect": "Ce on Mg's site"}, "method": {"name": "r²SCAN supercell at one k-point, searched from several starting structures in PBEsol, relaxed in VASP, given its energies by single points in our DFT code, corrected for its size, and set against HSE06's band edges", "program": "VASP 6.6.1 for the supercells' structures, with our DFT code for their energies, our DFT code for the band edges and the permittivity, and pydefect 0.10.1 for the correction", "known_error": "Levels of a 4f shell weren't checked against measurement, but in r²SCAN Eu's lay 1.1 and 2.9 eV nearer the valence band, in two crystals, than an empirical model of spectra puts them; formation energies were 0.5 eV off for Schottky and Frenkel pairs, nearly all in halides, and a like calculation of neutral oxygen vacancies was 0.8 eV off. All those tests but the oxygen vacancies' had VASP's energies for the supercells, and not our DFT code's. The cells weren't relaxed again in our DFT code, which would usually change the energies only slightly. A capture's relaxation and emission peak are more sensitive to that."}, "notes": ["Those differ slightly, which adds to the error of any difference between the runs, and can by itself fail a check.", "Charges from +2 to −2 were calculated, in a supercell of 80 atoms whose images lie 9.9 Å apart. There, at one mean-value k-point, away from Γ, VASP relaxed 18 defect structures with PBEsol, and then, with r²SCAN, the best at each charge that the defect held. A relaxation stops, often at its first step in the second functional, once it is predicted to gain under 4 meV more in the first or 8 meV in the second, and that gain is counted. One that runs out of steps may have up to 50 meV left. The size correction (after Kumagai and Oba) uses a static permittivity of 9.1 to 9.7 by axis.", "Where Ce has a partly filled d or f shell, its levels are less sure, since r²SCAN misplaces such a shell. Spin–orbit coupling is left out, though it is strong in the f shell of Ce.", "The remaining notes are on the crystal's structure and ground state.", "The gap in r²SCAN is typically 20 to 30% too narrow, by our tests."], "caution": "Some of these results are doubtful; see the notes after them.", "structure": {"cell": {"a": 4.574, "c": 8.815}, "sites": [["Mg", "2a", 0, 0, 0], ["Ga", "4d", 0, 0.5, 0.25], ["Ge", "2b", 0, 0, 0.5], ["N", "8i", 0.2319, 0.2319, 0.3742]], "relaxed_in": "r²SCAN", "starting_structure": "a calculated one from the Alexandria database"}, "values": {"host_band_gap_eV": 3.43, "stable_charges": [2, 1, 0], "further_charges_may_be_stable": true, "transition_levels": [{"charges": "+2/+1", "above_valence_band_eV": 1.63, "below_conduction_band_eV": 1.8}, {"charges": "+1/0", "above_valence_band_eV": null, "below_conduction_band_eV": null}], "formation_energy_with_fermi_level_at_valence_band_top_eV": {"+2": -1.33, "+1": 0.29, "0": null}, "formation_energy_with_fermi_level_in_mid_gap_eV": 2.01, "growth_for_these_energies": {"favours_the_defect": "most", "chemical_potentials_from_elements_at_0_K_eV": {"Ce": -2.37, "Mg": -0.88}, "in_equilibrium_with": ["the phases into which the crystal would decompose, in its place", "elemental Ge", "N₂ gas at 1000 K and 1 bar", "solid MgGeN₂ from the Materials Project", "solid CeN from the Materials Project"]}, "unpaired_electrons": {"+2": 0, "+1": 1}, "capture_of_a_carrier": {"charge_before": 2, "captures": "electron", "zero_phonon_line_eV": 1.8, "relaxation_energy_eV": null, "mean_phonon_energy_meV": null, "huang_rhys_factor": null, "classical_barrier_to_nonradiative_capture_eV": null, "emission_peak_if_radiative_eV": null, "emission_width_at_300_K_eV": null}}, "ground_state": {"method": "r²SCAN", "program": "our DFT code", "energy_above_hull_meV_per_atom": 24, "magnetic_order": "none"}, "notes_on_the_results": {"notes": ["Aligned by the mean electrostatic potential, HSE06's valence-band top lies 0.57 eV below r²SCAN's, and its conduction-band bottom 0.24 eV above r²SCAN's, whose gap is 2.62 eV with the supercell's settings. Unless it is said below, a deep level stays put while those edges move, so its depth changes by that edge's shift.", "The formation energies and levels are from single points in our DFT code with r²SCAN, at the same k-point, on the structures that VASP relaxed: the perfect cell's and the defect's at charges of +2, +1, 0, −1 and −2. The elements' energies are our DFT code's too, as the chemical potentials are. The structures, the spins, the orbitals that decide which states count, the band masses and the relaxation that follows a capture are VASP's. So are r²SCAN's own gap and band edges above.", "The level (+1/0) isn't given: a further electron may well be held like the one before it, but this method can't show how deeply. It isn't known whether the defect can turn negative.", "At a charge of +2, it has 4 N at 2.20 Å, where Mg had 4 N at 2.06 Å. At a charge of +1, with one unpaired electron and 95% of the atoms' spin on one Ce, it has 4 N at 2.28 Å, where Mg had 4 N at 2.06 Å.", "These energies put the crystal 24 meV per atom above its competing phases of other formulas, which is within the functional's error, so it is taken as level with them, which narrows the chemical potentials' range or fixes them.", "At a charge of +2 the defect can capture an electron from the conduction-band bottom, which frees 1.80 eV. The energy that the atoms then give to phonons is uncertain, since before they move the captured carrier may lie partly in a band, so it isn't given, and nor is what follows from it. Any error in HSE06's gap passes into these energies. Transitions within Ce's own d or f shells weren't calculated.", "These further numbers aren't settled. By r²SCAN's own states, at +2, +1, 0, −1 and −2, (+1/0) lies 0.18 eV inside the conduction band.", "These numbers aren't settled, and are only for information. With the Fermi level at the valence-band top, the formation energy came out at 3.69 eV or less at a charge of 0. A bound isn't a run's energy, but that of the next charge with a weakly bound carrier added.", "With the Fermi level at the valence-band top, the formation energy is 8.49 eV at a charge of −1 and 13.25 eV at −2. By these runs those charges are never stable, and in a larger cell the defect may not keep them.", "N₂ is taken as no richer than at 1000 K and 1 bar, and all else is at 0 K. With the Fermi level less than 0.67 eV above the valence-band top its energy is below zero, so it would form until it had pushed the Fermi level back.", "Only the nearest neighbours are listed, so longer bonds may be left out. HSE06 often makes so wide a gap too narrow, by a few tenths of an eV or, in the widest, by over 2 eV, so levels may lie further from one edge or both than is given, and one just inside the true gap may be missed. The edges' error also passes into the formation energies of charged states, and of those with a shallow or localised carrier."]}, "run_times": {"this_property": ["Our DFT code, r²SCAN single point (8 atoms, 5×5×5 k-mesh): 6 s on 4 vCPUs (AMD EPYC).", "Our DFT code, HSE06 single point with band energies (8 atoms, 5×5×5 k-mesh, bands at 1 k-point): 22 s on 16 vCPUs (AMD EPYC).", "Our DFT code, r²SCAN single point with band energies (8 atoms, 245 k-points, bands at 4 k-points): 7 s on 4 vCPUs (AMD EPYC).", "Our DFT code, r²SCAN DFPT Γ-point phonons, permittivity and Born charges with their ground state (8 atoms, 147 k-points, further k-points of its own for the field's response): 18 s on 16 vCPUs (AMD EPYC).", "pydefect, finite-size charge corrections, 21 runs: 2 to 3 s each on 4 vCPUs (AMD EPYC), summing to 57 s.", "Our DFT code, r²SCAN single point, 5 runs (80 atoms, 1 k-point): from 24 s to 4.9 min (spin-polarised, charged cell) on 4 vCPUs (Intel Xeon), summing to 11 min.", "Our DFT code, r²SCAN single point (80 atoms, 1 k-point, spin-polarised, charged cell): 3.6 min on 16 vCPUs (Intel Xeon).", "Its runs, timed or not, include those on the perfect crystal, and any on an element, but not those behind its hull of competing phases."]}}